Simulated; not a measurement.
{"material": "amorphous SiO₂/largely crystalline HfO₂ with an oxide layer of 75% Sc and 25% Ge", "family": "dipole layers between amorphous silica and largely crystalline hafnia", "design": {"dopant": "Ge", "codopant": "Sc", "share": 75}, "added_cations_1e14_per_cm2": {"Ge": 1.81, "Sc": 5.44}, "method": "Learned potentials made this structure. NEP89 quenched the two films, and PET-MAD relaxed them, and then, with every mass set to 25 u, melted the middle of the stack at 5000 K, held it at 3200 K for 4.5 ps, cooled it to 1400 K in 9 ps and then to 100 K, and relaxed it. r²SCAN at 500 eV (PAW, Γ point, dipole correction) then relaxed it for up to 12 steps, towards 0.12 eV/Å. Atoms tagged 0 stayed where the potentials put them, and those tagged 2 moved as one body. The undoped stacks' and crystalline oxides' values were calculated beforehand in the DFT code, with the same PAW files. A threshold shift is the vacuum step of a blank, which is the same stack with a layer of HfO₂, less this stack's.", "check_against_measurements": "This method missed its check: for six elements, differences between mean shifts were 0.32 V off, where 0.25 was allowed and predicting no change gives 0.44. That supports a large change's direction, and not its size. The other quantities are unchecked. No measured shift was compared for Ge. Measured with Sc alone, in other stacks: −0.05 V for a whole film of its oxide, with fixed charge taken out (Adachi et al., ECS Transactions 11(4), 157, 2007).", "limits": "There is no silicon channel, gate metal or fixed charge, and the layer was put at the interface by hand. The potentials have no explicit long-range electrostatics. PET-MAD's energies favour large dipoles more than r²SCAN's do, so it probably exaggerates differences between layers. The slab's free faces can set its gap. The melt's height is fixed by an assumed volume for each oxide, which the added thickness mostly repeats.", "note": "This is one small glass. Its step scatters from glass to glass by 0.6 to 1.2 V, depending on the layer, so only the mean of many is a prediction. A state's shares are as the DFT code divides it among the atoms, and another division would give other shares.", "zero_of_the_shifts": "The blank only adds HfO₂ to HfO₂, which should shift nothing, yet its vacuum step lies 0.26 ± 0.05 V from that of the stack with no layer, for an unknown cause. So the zero of these shifts is unsure by about that much, and those from the blank were mostly more negative than the measured ones. This layer's mean shift is negative from the blank and positive from the stack with no layer, so the calculation doesn't show which way it moves a threshold.", "threshold_shift_of_all_cells_V": {"mean": -0.05, "standard_error": 0.074, "cells": 128, "mean_from_the_stack_with_no_layer": 0.215}, "r2SCAN": {"vacuum_step_hafnia_less_silica_eV": -2.494, "slab_gap_eV": 3.712, "highest_filled_state_shares": {"Si": 0.03, "O": 0.94, "Hf": 0.0, "Ge": 0.01, "Sc": 0.02}, "lowest_empty_state_shares": {"Si": 0.0, "O": 0.41, "Hf": 0.59, "Ge": 0.0, "Sc": 0.01}, "threshold_shift_V": 0.967, "largest_force_left_eV_per_angstrom": 0.119, "dopants": {"Ge": {"effective_coordination_number": 3.98, "oxygen_bond_angstrom": 1.746, "share_of_its_oxygens_on_Si": 0.62, "share_of_its_oxygens_on_Hf": 0.38}, "Sc": {"effective_coordination_number": 4.57, "oxygen_bond_angstrom": 2.051, "share_of_its_oxygens_on_Si": 0.5, "share_of_its_oxygens_on_Hf": 0.61}}, "Si_O_Si_bridges": 39, "oxygens_on_one_Si": 18, "O_O_bonds": 0}, "structure_from_the_learned_potentials": {"cell_angstrom": [10.5, 10.5, 29.0], "elements": "Si Si O O Si O Si O Si Si O O O O O O Si O O Si O O Si O O O O O Si O O O O Si O O Si Si O O Si O Si Si O O Si Si O O O O O O Si O O O O O O O Si O O Si O Si Si O O Si O O O Hf Hf O Hf Hf O Hf Hf O O O O O O Hf O O O O O O O O O Hf Hf O O O Hf Hf O O O Hf O O O O Hf O Hf O O Hf Hf O Hf Hf Hf Hf O O O O O Hf O Hf O O O O O Hf O O O Hf O O Ge O Sc O Sc Sc Sc O O O O O O O Ge O Sc Sc O", "tags": "101011110001111000100001101100000001100111100011101010011100011000010001112212221112122122111221222121121112122221211122121121211122221121211122111111111111111111111", "positions_angstrom": [[1.311, 5.976, 13.675], [3.743, 7.962, 6.282], [10.214, 0.253, 13.483], [6.683, 7.696, 8.177], [3.505, 8.868, 15.885], [1.27, 7.761, 9.646], [7.056, 9.827, 11.874], [2.718, 5.631, 9.289], [7.82, 4.75, 7.335], [2.595, 2.684, 7.611], [5.491, 1.182, 6.448], [2.836, 0.085, 12.594], [6.947, 8.796, 15.365], [4.338, 3.605, 15.138], [6.477, 9.794, 10.325], [7.615, 5.301, 8.853], [2.109, 6.927, 8.591], [10.08, 1.79, 8.448], [6.269, 6.368, 10.688], [6.416, 6.373, 9.061], [4.412, 10.348, 8.41], [3.906, 3.559, 7.931], [4.159, 0.345, 6.874], [5.642, 9.863, 12.773], [8.025, 8.738, 12.509], [9.396, 4.462, 7.172], [6.174, 7.166, 13.06], [4.627, 0.946, 10.946], [6.806, 7.455, 6.565], [1.114, 6.364, 7.459], [6.284, 1.548, 8.945], [2.072, 2.208, 9.048], [2.573, 7.153, 5.43], [4.028, 4.717, 9.052], [5.128, 5.672, 8.399], [0.019, 4.922, 13.819], [0.099, 8.854, 9.36], [6.64, 1.864, 7.379], [7.368, 5.939, 6.31], [5.111, 4.864, 12.652], [4.401, 0.39, 12.47], [2.42, 5.426, 12.518], [8.776, 1.134, 13.421], [9.496, 8.738, 6.637], [3.752, 9.564, 5.982], [1.523, 3.654, 6.938], [3.62, 2.466, 14.308], [0.787, 1.275, 9.421], [4.069, 4.09, 10.556], [0.493, 5.216, 5.242], [7.832, 0.762, 12.139], [6.892, 3.44, 7.102], [0.668, 7.363, 13.194], [9.544, 8.254, 8.198], [1.056, 6.641, 5.867], [9.866, 9.106, 10.726], [0.939, 10.21, 8.979], [0.592, 1.485, 10.993], [3.296, 7.754, 7.846], [2.926, 1.389, 6.721], [8.011, 1.134, 6.982], [9.304, 2.662, 13.209], [3.638, 4.434, 12.095], [10.473, 7.84, 5.685], [5.292, 7.533, 5.949], [9.605, 1.288, 6.954], [10.063, 10.273, 6.572], [5.425, 0.364, 9.636], [0.107, 3.94, 6.234], [7.954, 8.522, 6.095], [10.096, 2.412, 5.845], [6.38, 5.818, 12.232], [6.049, 9.149, 20.142], [4.541, 4.679, 17.569], [1.763, 4.085, 21.941], [8.483, 0.584, 23.323], [1.299, 3.94, 19.476], [4.482, 7.59, 21.748], [3.236, 0.586, 23.332], [5.897, 2.336, 22.222], [3.388, 9.248, 19.506], [1.105, 0.58, 16.228], [10.109, 0.23, 19.13], [9.734, 4.088, 21.737], [10.444, 2.165, 16.172], [9.733, 0.587, 21.741], [4.532, 2.339, 23.699], [4.686, 0.799, 18.837], [4.482, 0.59, 21.745], [0.65, 5.836, 22.223], [9.743, 4.016, 18.675], [8.656, 6.095, 19.56], [8.544, 1.612, 18.704], [9.731, 7.587, 21.738], [1.762, 7.588, 21.942], [8.778, 9.12, 19.15], [9.78, 2.339, 23.697], [7.34, 9.337, 23.746], [7.34, 5.832, 23.752], [5.947, 4.229, 16.18], [5.897, 9.336, 22.225], [3.309, 5.91, 19.622], [5.979, 6.086, 15.591], [2.09, 2.336, 23.758], [7.514, 7.74, 19.819], [6.514, 1.66, 18.37], [0.865, 9.411, 20.128], [2.091, 9.337, 23.757], [6.672, 7.83, 18.034], [3.235, 7.586, 23.334], [7.012, 0.586, 21.931], [4.482, 4.093, 21.747], [1.762, 0.586, 21.944], [1.405, 7.294, 17.998], [0.65, 2.336, 22.226], [3.132, 2.921, 19.609], [8.294, 8.819, 17.0], [6.216, 5.65, 20.118], [9.782, 9.332, 23.697], [8.486, 7.582, 23.324], [7.956, 4.274, 19.805], [7.339, 2.334, 23.746], [2.886, 0.786, 19.754], [5.103, 9.239, 18.28], [0.649, 9.335, 22.226], [2.203, 7.613, 19.724], [7.012, 4.086, 21.932], [3.849, 7.848, 17.165], [6.118, 2.817, 20.059], [0.713, 2.038, 20.094], [7.009, 7.584, 21.939], [3.235, 4.086, 23.333], [9.781, 5.833, 23.694], [8.485, 4.083, 23.322], [0.782, 5.838, 20.142], [2.083, 6.0, 15.112], [4.532, 5.837, 23.709], [8.111, 4.091, 15.38], [2.089, 5.837, 23.753], [4.601, 4.424, 19.54], [2.004, 9.348, 15.655], [1.455, 4.668, 17.683], [4.534, 9.339, 23.703], [5.895, 5.834, 22.23], [2.29, 1.713, 14.851], [3.117, 3.007, 12.811], [5.876, 7.554, 14.693], [4.238, 8.197, 14.604], [2.796, 5.951, 16.913], [7.775, 5.068, 12.66], [9.014, 3.02, 16.992], [6.155, 0.361, 15.378], [10.269, 6.112, 18.147], [7.957, 0.891, 14.779], [7.157, 3.863, 17.987], [1.644, 0.682, 18.148], [6.78, 10.338, 17.49], [4.438, 10.124, 16.385], [6.162, 2.129, 16.465], [9.179, 7.122, 16.89], [8.899, 4.279, 13.787], [4.768, 1.35, 13.843], [9.978, 8.782, 12.595], [1.354, 1.365, 12.727], [9.949, 10.126, 17.133]]}, "structure_after_r2SCAN": {"cell_angstrom": [10.5, 10.5, 29.0], "elements": "Si Si O O Si O Si O Si Si O O O O O O Si O O Si O O Si O O O O O Si O O O O Si O O Si Si O O Si O Si Si O O Si Si O O O O O O Si O O O O O O O Si O O Si O Si Si O O Si O O O Hf Hf O Hf Hf O Hf Hf O O O O O O Hf O O O O O O O O O Hf Hf O O O Hf Hf O O O Hf O O O O Hf O Hf O O Hf Hf O Hf Hf Hf Hf O O O O O Hf O Hf O O O O O Hf O O O Hf O O Ge O Sc O Sc Sc Sc O O O O O O O Ge O Sc Sc O", "tags": "101011110001111000100001101100000001100111100011101010011100011000010001112212221112122122111221222121121112122221211122121121211122221121211122111111111111111111111", "positions_angstrom": [[1.126, 6.13, 13.489], [3.743, 7.962, 6.282], [10.059, 0.5, 13.624], [6.683, 7.696, 8.177], [3.06, 9.102, 15.576], [1.257, 7.763, 9.648], [6.95, 9.943, 11.927], [2.714, 5.63, 9.291], [7.82, 4.75, 7.335], [2.595, 2.684, 7.611], [5.491, 1.182, 6.448], [2.69, 0.222, 12.508], [6.49, 9.047, 15.179], [3.967, 3.851, 14.979], [6.373, 9.825, 10.395], [7.615, 5.301, 8.853], [2.109, 6.927, 8.591], [10.08, 1.79, 8.448], [6.17, 6.448, 10.642], [6.416, 6.373, 9.061], [4.412, 10.348, 8.41], [3.906, 3.559, 7.931], [4.159, 0.345, 6.874], [5.535, 10.128, 12.839], [7.916, 8.877, 12.607], [9.396, 4.462, 7.172], [5.87, 7.41, 12.869], [4.544, 1.046, 10.877], [6.806, 7.455, 6.565], [1.114, 6.364, 7.459], [6.284, 1.548, 8.945], [2.072, 2.208, 9.048], [2.573, 7.153, 5.43], [4.028, 4.717, 9.052], [5.128, 5.672, 8.399], [-0.174, 5.098, 13.662], [0.09, 8.858, 9.361], [6.64, 1.864, 7.379], [7.368, 5.939, 6.31], [4.908, 5.041, 12.648], [4.244, 0.561, 12.393], [2.243, 5.58, 12.352], [8.595, 1.343, 13.432], [9.496, 8.738, 6.637], [3.752, 9.564, 5.982], [1.523, 3.654, 6.938], [3.312, 2.662, 14.196], [0.78, 1.273, 9.398], [4.051, 4.106, 10.558], [0.493, 5.216, 5.242], [7.763, 0.866, 12.113], [6.892, 3.44, 7.102], [0.519, 7.527, 13.016], [9.544, 8.254, 8.198], [1.056, 6.641, 5.867], [9.788, 9.176, 10.686], [0.958, 10.206, 8.995], [0.454, 1.517, 10.943], [3.296, 7.754, 7.846], [2.926, 1.389, 6.721], [8.011, 1.134, 6.982], [9.068, 2.864, 13.137], [3.471, 4.575, 12.011], [10.473, 7.84, 5.685], [5.292, 7.533, 5.949], [9.605, 1.288, 6.954], [10.063, 10.273, 6.572], [5.385, 0.396, 9.627], [0.107, 3.94, 6.234], [7.954, 8.522, 6.095], [10.096, 2.412, 5.845], [6.172, 5.991, 12.191], [5.494, 9.442, 19.88], [4.087, 4.959, 17.317], [1.118, 4.365, 21.663], [7.838, 0.864, 23.045], [0.736, 4.21, 19.199], [3.836, 7.87, 21.47], [2.591, 0.866, 23.055], [5.252, 2.616, 21.945], [2.848, 9.5, 19.22], [0.579, 0.786, 15.929], [9.602, 0.506, 18.85], [9.089, 4.368, 21.459], [10.097, 2.486, 16.051], [9.088, 0.867, 21.463], [3.887, 2.62, 23.421], [4.14, 1.056, 18.52], [3.837, 0.87, 21.467], [0.005, 6.116, 21.945], [9.197, 4.274, 18.443], [8.089, 6.38, 19.251], [8.016, 1.844, 18.473], [9.086, 7.868, 21.46], [1.117, 7.868, 21.665], [8.257, 9.389, 18.904], [9.135, 2.619, 23.419], [6.695, 9.617, 23.469], [6.695, 6.112, 23.474], [5.562, 4.522, 15.978], [5.252, 9.616, 21.947], [2.728, 6.153, 19.304], [5.595, 6.364, 15.393], [1.444, 2.617, 23.48], [6.979, 8.036, 19.587], [5.995, 1.911, 18.13], [0.296, 9.654, 19.872], [1.446, 9.617, 23.48], [6.164, 8.091, 17.803], [2.59, 7.867, 23.057], [6.367, 0.866, 21.653], [3.837, 4.374, 21.469], [1.117, 0.867, 21.667], [0.878, 7.575, 17.749], [0.004, 2.616, 21.948], [2.566, 3.178, 19.31], [7.804, 9.074, 16.776], [5.63, 5.927, 19.868], [9.136, 9.613, 23.419], [7.841, 7.863, 23.046], [7.425, 4.579, 19.562], [6.694, 2.614, 23.468], [2.377, 1.042, 19.441], [4.584, 9.494, 17.998], [0.003, 9.616, 21.948], [1.631, 7.898, 19.476], [6.367, 4.366, 21.655], [3.369, 8.11, 16.887], [5.512, 3.08, 19.794], [0.113, 2.311, 19.819], [6.364, 7.864, 21.661], [2.59, 4.366, 23.056], [9.136, 6.114, 23.416], [7.84, 4.364, 23.044], [0.2, 6.117, 19.873], [1.873, 6.195, 14.921], [3.887, 6.117, 23.431], [7.8, 4.347, 15.225], [1.444, 6.117, 23.476], [4.046, 4.677, 19.263], [1.56, 9.585, 15.366], [0.908, 4.955, 17.426], [3.889, 9.619, 23.426], [5.25, 6.114, 21.952], [1.988, 1.904, 14.723], [2.84, 3.164, 12.683], [5.446, 7.81, 14.472], [3.803, 8.406, 14.313], [2.362, 6.202, 16.772], [7.58, 5.298, 12.607], [8.514, 3.154, 16.77], [5.806, 0.595, 15.158], [9.744, 6.357, 17.848], [7.707, 1.131, 14.754], [6.656, 4.132, 17.773], [1.124, 0.885, 17.882], [6.281, 10.594, 17.273], [4.019, 10.346, 16.064], [5.813, 2.4, 16.225], [8.7, 7.399, 16.592], [8.698, 4.489, 13.69], [4.509, 1.605, 13.722], [9.868, 8.986, 12.566], [1.215, 1.522, 12.654], [9.438, 10.387, 16.869]]}, "run_times": ["melt and quench of 2 cells with the learned potential PET-MAD, 64 runs (165 atoms): 1,991 to 5,880 s each on 4 vCPUs (AMD EPYC, Intel Xeon).", "r²SCAN relaxation, 128 runs (165 atoms): 129 to 1,307 s each on 16 vCPUs (AMD EPYC, Intel Xeon).", "HSE06 single point, 4 runs (165 atoms): 437 to 1,139 s each on 16 vCPUs (AMD EPYC, Intel Xeon)."]}